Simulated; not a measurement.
{"formula": "Y4Zn3Sn", "space_group": "R-3m", "property": "orbital make-up of the electronic states", "method": {"name": "r²SCAN, with Löwdin's projections of the states", "program": "our DFT code", "known_error": "In our tests on 61 crystals, our DFT code and VASP agreed within 0.05 eV on a centre and 1 point on a share nine times in ten, but another choice of orbitals often changes a share by 10 to 60% of itself, and typically moves a centre by 0.1 eV, or by 0.3 for an early metal's d and 0.7 for a metal's p."}, "notes": ["Our DFT code projects the states on free atoms' orbitals, made orthogonal by Löwdin's method, and our own script averages over energy, so counts and shares are approximate.", "A shell's centre is the mean energy of the middle 80% of its filled states, over all its element's atoms, and its marks are the means around their 10% and 90% points. Its count includes its share of the bonds, so a formally empty shell has one too.", "In our tests against measurement (in arXiv:1505.05245 and arXiv:2007.11150), r²SCAN put the d states of Zn and Cd 1.6 to 3.2 eV too high.", "Energies are from the Fermi level, and states are counted down to −17 eV. A shell may have gaps between its marks, so its centre is a mean and needn't be a level. Weight in a distant band can pull a mark far out, and the centre too.", "Densities of states are of both spins, and are converged to about 5%, except beside narrow peaks and in dips. Those at the Fermi level are averaged over about 0.1 eV, so beside a steep edge they take in its tail.", "The rest of the states lies in shells that aren't named, such as most elements' outer s, or in no orbital, as between the atoms. Most metals' empty p shells aren't projected on, so their neighbours' counts and shares take in part of that weight.", "The d shell of Y is wide enough to take in part of the neighbours' states, so its weight in the filled states and at the Fermi level can be too high.", "These states are calculated without spin–orbit coupling, which would split Sn 5p."], "structure": {"cell": {"a": 5.095, "c": 25.252}, "sites": [["Y", "6c", 0, 0, 0.121], ["Y", "6c", 0, 0, 0.3716], ["Zn", "3a", 0, 0, 0], ["Zn", "6c", 0, 0, 0.2549], ["Sn", "3b", 0, 0, 0.5]], "relaxed_in": "r²SCAN", "starting_structure": "a calculated one from the Alexandria database"}, "values": {"filled_shells": {"Y 4d": {"electrons_per_atom": 2.4, "centre_eV": -1.81, "lower_mark_eV": -5.1, "upper_mark_eV": -0.2}, "Zn 3d": {"electrons_per_atom": 9.9, "centre_eV": -7.22, "lower_mark_eV": -7.3, "upper_mark_eV": -7.1}, "Sn 5s": {"electrons_per_atom": 1.4, "centre_eV": -7.8, "lower_mark_eV": -8.4, "upper_mark_eV": -5.3}, "Sn 5p": {"electrons_per_atom": 3.3, "centre_eV": -2.4, "lower_mark_eV": -4.5, "upper_mark_eV": -1.0}}, "states_at_the_fermi_level_per_eV_per_atom": 0.63, "mean_states_per_eV_per_atom_in_ranges_from_the_fermi_level": {"−1.5 to 0 eV": 0.6, "−0.3 to 0 eV": 0.78, "0 to 0.3 eV": 0.48, "0 to 1.5 eV": 0.76}, "shares_at_the_fermi_level_percent": {"Y 4d": 83, "Sn 5p": 1, "Zn 3d": 1, "Sn 5s": 1, "the rest": 14}, "states_at_the_fermi_level_per_eV_per_atom_of_its_element": {"Y 4d": 1.05, "Zn 3d": 0.016, "Sn 5s": 0.028, "Sn 5p": 0.073}}, "ground_state": {"method": "r²SCAN", "program": "our DFT code", "energy_above_hull_meV_per_atom": 71, "magnetic_order": "none"}, "notes_on_the_results": {"notes": ["Within 1.5 eV of the Fermi level the density of states, per eV and atom and averaged over about 0.1 eV, is highest (1.44) at +1.25 eV. Within 1.5 eV of the Fermi level it is lowest (0.33) at +0.70 eV."]}, "run_times": {"this_property": ["Our DFT code, r²SCAN single point with density of states (8 atoms, 8×8×8 k-mesh, 15×15×15 k-mesh for the density of states): 33 s on 16 vCPUs (AMD EPYC)."]}}